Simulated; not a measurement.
{"fragment": "SiCl3F", "formula": "SiCl3F", "face": "ZrSi₂(021)", "about": "Part of a network of reactions for the thermal atomic layer deposition of ZrSi2 on itself. The slab was cut from the crystal at rev-vdW-DF2's lattice (a = 3.698, b = 14.789, c = 3.674 Å), and is 8.9 Å thick, with its lowest 56% of atoms held and Si outermost. In rev-vdW-DF2 it had the lowest surface energy, by only 2.8%, of 36 endings of 9 low-index faces that aren't polar, each in its smallest cell, at chemical potentials midway between those of the film's equilibria with its two neighbouring solids. In rev-vdW-DF2's tests of this slab with Cl, CO and an adatom, a finer k-mesh than the energies' moved an energy of adsorption by up to 0.02 eV (1.3%), a wider cell (where the site was the same) by 0.03 eV (2.3%), and more held layers by 0.10 eV (7.1%), where the percentages are of those energies' mean size. By rev-vdW-DF2's static energies this ending would take up more Si even at the film's Si-poor limit, so a lone fragment here binds to a face that would probably be partly covered.", "method": "Plane-wave PAW DFT. rev-vdW-DF2 made the structures and vibrations, from starts that learned potentials proposed, and r²SCAN+rVV10, optB88-vdW and RPBE are single points on those structures. optB88-vdW is close kin to rev-vdW-DF2, so their agreement shows little, and RPBE has no dispersion, so it binds large fragments too weakly. A star marks what is adsorbed. Each fragment is alone in its cell on a clean face, where a film that grows is crowded and rough. Energies are electronic, with no zero-point energy unless they say so. The slab is Zr18Si36, with its lowest 30 atoms held, in a cell of 0.92 nm² by 27.5 Å, with a dipole correction. Its k-mesh is 2×2 shifted for structures and 3×3 for energies, which are extrapolated from a Gaussian smearing of 0.2 eV. Each energy had a search for lower electronic states. rev-vdW-DF2's also tested for a magnet, and the other methods have spin only where it found one. Free molecules and solids were relaxed in rev-vdW-DF2 too, in cells and meshes of their own, and each method has one cutoff for them and the slab. Atoms count as bonded within 1.22 times the sum of their covalent radii plus 0.1 Å, and hollows of different stacking aren't told apart. Wavenumbers are with the slab held still, so by the reduced mass the stretch of a bond to one of its atoms is too low, by up to about half where that atom is much the lighter.", "search": "The learned potential PET-MAD relaxed 112 starts, which were made by bringing the free molecule down onto the face, so a form that lies behind a barrier isn't among them. It then tried 96 changes to the lowest. Another learned potential relaxed 144 more starts. DFT relaxed 5 of the proposed structures.", "known_errors": ["Against 9 binding energies of H, O and small molecules on Ru, Rh and Ir, derived from measurements, the mean absolute error was 0.33 eV (29% of the mean size) in rev-vdW-DF2, 0.49 (43%) in r²SCAN+rVV10, 0.33 (29%) in optB88-vdW and 0.29 (25%) in RPBE. In rev-vdW-DF2, all of them were too strong. RPBE's error is mostly that of NH₃ and two alkanes, which it binds too weakly or not at all. In rev-vdW-DF2, 7 differences between them of over 0.2 eV (0.61 on average) were 25% off, and 100% had the right sign. So rev-vdW-DF2 missed our pass mark (0.2 eV and 25%, with differences under 50% off and 85% right in sign). Trends between faces are barely tested. No measured case had a halogen, a precursor or a large ligand, or was on Mo or a compound.", "A random 75 early fragments were searched again, about three times as hard and from another seed. In rev-vdW-DF2 that found a state over 0.1 eV lower (3% of a mean formation energy) in 6 of them, by at most 0.8 eV. The larger ones among them had had about 50 to 65 starts on PET-MAD, where later ones have 112."], "adsorption_energy_eV": {"reaction": "SiCl3F(g) → SiCl3F*", "rev-vdW-DF2": -0.35, "r²SCAN+rVV10": -0.37, "optB88-vdW": -0.46, "RPBE": 0.21, "range": "0.67 eV, 193% of their mean size (0.11 eV without RPBE)", "signs": "differ, but only by RPBE's"}, "formation_energy_eV": {"reaction": "HF(g) + SiH4(g) + 3 HCl(g) → SiCl3F* + 4 H2(g)", "rev-vdW-DF2": -3.99, "r²SCAN+rVV10": -4.23, "optB88-vdW": -4.22, "RPBE": -3.01, "range": "1.22 eV, 32% of their mean size (0.24 eV without RPBE)", "signs": "agree"}, "desorption": {"about": "Whole, by detailed balance with an ideal gas, assuming that every collision sticks with no barrier, on 15 sites a nm². It may react sooner. The adsorbate's atoms vibrate harmonically on a rigid slab, with imaginary modes and those under 50 cm⁻¹ raised to that, which understates the entropy of what is loosely bound.", "°C": [200, 300, 400], "rev-vdW-DF2_zero_point_change_on_adsorbing_eV": 0.02, "free_energy_of_adsorption_at_10_Pa_eV": {"rev-vdW-DF2": [0.86, 1.09, 1.33], "r²SCAN+rVV10": [0.84, 1.08, 1.31], "optB88-vdW": [0.75, 0.99, 1.22]}, "log10_rate_constant_per_s": {"rev-vdW-DF2": [12.9, 13.4, 13.7], "r²SCAN+rVV10": [12.8, 13.3, 13.6], "optB88-vdW": [11.8, 12.4, 12.9], "range": [1.1, 1.0, 0.8]}, "unbound_at_this_structure_or_too_weakly_bound_for_a_rate_in": ["RPBE"]}, "in_rev-vdW-DF2": {"bonded": "no bond to the slab", "bonds_to_the_slab_Å": "none, and the nearest contact is 3.84 Å", "own_bonds_Å": {"F1–Si2": 1.59, "Si2–Cl3": 2.03, "Si2–Cl4": 2.03, "Si2–Cl5": 2.03}, "bader_charge_e": -0.06, "bader_charges_e": {"F1": -0.84, "Si2": 2.99, "Cl3": -0.74, "Cl4": -0.74, "Cl5": -0.74}, "work_function_eV": {"clean": 4.95, "with_it": 5.05}, "largest_move_of_a_slab_atom_Å": 0.03, "wavenumbers_cm-1": "4 8 16 32 34 39 152 153 215 261 262 432 592 599 899", "poses_and_their_eV_above_it_on_the_structures_mesh": [["no bond to the slab", 0.0], ["no bond to the slab", 0.04], ["no bond to the slab", 0.05]], "structure_Å": "F1 0.00 0.00 5.20; Si2 -0.07 0.13 3.62; Cl3 1.40 1.39 3.02; Cl4 -1.91 0.85 3.13; Cl5 0.20 -1.72 2.83"}, "run_times": ["a search for a fragment's poses with the learned potential PET-MAD (59 atoms): 226 s on 16 vCPUs (AMD EPYC).", "relaxations with a learned potential, and not DFT (59 atoms): 18 s on one shared H100.", "rev-vdW-DF2 relaxation of a slab, 6 runs (54 to 59 atoms): 18 to 221 s each on 16 vCPUs (AMD EPYC, Intel Xeon).", "rev-vdW-DF2 single point on a slab, with a search for lower electronic states, 3 runs (54 to 59 atoms): 10 to 330 s each on 16 vCPUs (AMD EPYC, Intel Xeon).", "r²SCAN+rVV10 single point on a slab, with a search for lower electronic states, 2 runs (54 to 59 atoms): 93 to 227 s each on 16 vCPUs (AMD EPYC, Intel Xeon).", "optB88-vdW single point on a slab, with a search for lower electronic states, 2 runs (54 to 59 atoms): 28 to 75 s each on 16 vCPUs (AMD EPYC, Intel Xeon).", "RPBE single point on a slab, with a search for lower electronic states, 2 runs (54 to 59 atoms): 36 to 42 s each on 16 vCPUs (Intel Xeon).", "rev-vdW-DF2 force constants of an adsorbate by finite differences in the DFT code (59 atoms): 260 s on 16 vCPUs (AMD EPYC)."]}